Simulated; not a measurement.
{"formula": "TlUTiTe5", "space_group": "Pmma", "property": "band gap", "method": {"name": "HSE06, without phonons or spin–orbit coupling", "program": "dft", "known_error": "In our tests HSE06 left no gap in two magnets that are measured to have one of about 1 eV or more."}, "notes": ["The calculation keeps the crystal's symmetry, so it could miss a gap that needs orbitals or charges to order, or atoms to pair.", "The remaining notes are on the crystal's structure and ground state.", "A partly filled 5f shell has several states in r²SCAN, and a calculation can end in one that is up to 0.1 eV per atom above the lowest, with another gap and another ranking of the magnetic orders. In our tests, r²SCAN's volumes for metals with moments on uranium ran from 4% too small to 7% too large.", "DFT can miss strong correlation in the 5f bands of uranium, so the real states at the Fermi level may be quite different.", "r²SCAN+rVV10 can give a metal moments that are too large, or that the real one lacks, and can choose the wrong order."], "caution": "The crystal's structure or ground state is in some doubt; see the notes after the results.", "structure": {"cell": {"a": 6.106, "b": 8.083, "c": 10.27}, "sites": [["Tl", "2e", 0.25, 0, 0.2468], ["U", "2f", 0.25, 0.5, 0.6742], ["Ti", "2b", 0, 0.5, 0], ["Te", "2f", 0.25, 0.5, 0.2256], ["Te", "4h", 0, 0.2382, 0.5], ["Te", "4k", 0.25, 0.2445, 0.8948]], "relaxed_in": "r²SCAN+rVV10", "starting_structure": "a calculated one, made by putting other elements into a structure from the Materials Project or the Crystallography Open Database and relaxing it with the learned potential PET-OMat"}, "values": {"band_gap_eV": 0.0}, "ground_state": {"method": "r²SCAN+rVV10", "program": "dft", "energy_above_hull_meV_per_atom": 34, "band_gap_eV": 0.0, "band_gap_with_spin_orbit_eV": 0.0, "magnetic_order": "antiferromagnetic", "kind_of_order_is_decided_in_this_method": false}, "notes_on_the_results": {"notes": ["The remaining notes are on the crystal's structure and ground state.", "The ground state's moments on uranium are the spins alone, without the orbital moments that spin–orbit coupling brings. The real moments on uranium, and their order, may be quite different, and in many such metals they vanish.", "The magnetic order is undecided, since the lowest states are too close to rank with confidence."]}, "run_times": {"this_property": ["HSE06 single point with band energies, 3 runs (32 atoms, 6 k-points, bands at 12 k-points, spin-polarised): 32 to 74 min each on 32 vCPUs (Intel Xeon), summing to 2.5 h.", "PBEsol+U single point, 7 runs (32 atoms, 4 k-points, spin-polarised): 2.3 to 6.0 min each on 4 vCPUs (Intel Xeon), summing to 26 min.", "PBEsol+U single point, 2 runs (32 atoms, 4 k-points, spin-polarised): 5.9 to 7.2 min each on 16 vCPUs (Intel Xeon).", "PBEsol+U search for the lowest filling of the orbitals (32 atoms, 4 k-points, spin-polarised, light settings): 5.7 min on 16 vCPUs (Intel Xeon).", "HSE06 single point with band energies, with its SCF unconverged, 2 runs (32 atoms, 6 k-points, bands at 12 k-points, spin-polarised): 8.0 to 13 min each on 32 vCPUs (Intel Xeon).", "Together these used 99 vCPU-hours."]}}